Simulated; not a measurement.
{"formula": "Ba2InTaO6", "space_group": "Fm-3m", "property": "point defect", "of": {"defect": "Ta vacancy"}, "method": {"name": "HSE06 supercell at one k-point, with the atoms held where r²SCAN left them after a search in PBEsol, and corrected for its size", "program": "VASP 6.6.1, with our DFT code for the band gap and the permittivities, and pydefect 0.10.1 for the correction", "known_error": "This sort of defect wasn't checked systematically, but donors' levels deeper than 0.1 eV were 0.3 eV from measured ones on average, and anion vacancies' 0.5 eV; it binds localised holes less deeply than our study in r²SCAN, by up to 2 eV in the widest gaps."}, "notes": ["Each charge's spin was chosen at a k-point that splits degenerate levels, and in PBEsol unless another came close there, so a higher one may be the true one. Only the nearest neighbours are listed, so longer bonds may be left out.", "In such a compound of Ta, HSE06's gap may be too wide as well as too narrow, and the levels' depths err with it.", "The remaining notes are on the crystal's structure and ground state.", "In a wide-gap oxide of Ti, V, Nb, Ta, Mo or W, the gap in r²SCAN is typically 0 to 15% below the measured edge of absorption, by our tests."], "caution": "Some of these results are doubtful; see the notes after them.", "values": {"host_band_gap_eV": 5.88, "stable_charges": null, "transition_levels": [{"charges": "+3/+2", "above_valence_band_eV": 0.97, "below_conduction_band_eV": 4.91}, {"charges": "+2/-1", "above_valence_band_eV": null, "below_conduction_band_eV": null}, {"charges": "-1/-5", "above_valence_band_eV": null, "below_conduction_band_eV": null}]}, "structure": {"cell": {"a": 8.305}, "sites": [["Ba", "8c", 0.25, 0.25, 0.25], ["In", "4a", 0, 0, 0], ["Ta", "4b", 0.5, 0.5, 0.5], ["O", "24e", 0.2604, 0, 0]], "relaxed_in": "r²SCAN", "starting_structure": "a calculated one from the Materials Project"}, "ground_state": {"method": "r²SCAN", "program": "our DFT code", "energy_above_hull_meV_per_atom": 0, "magnetic_order": "none"}, "notes_on_the_results": {"notes": ["Charges from +3 to −5 were calculated, in a supercell of 60 atoms whose images lie 10.2 Å apart. There, at one mean-value k-point, away from Γ, VASP relaxed 62 defect structures with PBEsol, and then, with r²SCAN, the best at each charge that the defect held. A relaxation stops, often at its first step in the second functional, once it is predicted to gain under 4 meV more in the first or 8 meV in the second, and that gain is counted. One that runs out of steps may have up to 50 meV left. The size correction (after Kumagai and Oba) uses a static permittivity of 26.", "VASP then ran HSE06 on ten of the defect's structures and on the perfect cell, with the atoms held. Those are the states that were stable in r²SCAN or might become so, and the hybrid hasn't tested any other charge. The valence-band top is the perfect cell's highest level, moved by r²SCAN's step from its k-point to the true top, and the gap of 5.9 eV is HSE06's by our DFT code. These values leave out spin–orbit coupling, which narrows the ground state's gap by 0.05 eV.", "A hybrid can put a charge's structures and spins in another order than r²SCAN does, and tends to favour bonds between anions. So any other one that r²SCAN had relaxed was to be repeated too, if by r²SCAN's differences of energy it would come within 0.2 eV of being stable in HSE06, or within 0.8 eV where it has more such bonds than r²SCAN's choice. That added one run, at a charge of +2, but that changes none of the stable states.", "The level (+3/+2) lies 0.97 eV above the valence-band top and 4.91 eV below the conduction-band bottom.", "At a charge of −5, its 6 nearest O (at first 1.99 Å away) move about 0.2 Å outwards. At a charge of −1, one O atom nearby moves 1.6 Å towards the site, and then has 2 O at 1.48 Å. At a charge of +2, with one unpaired electron and 86% of the atoms' spin on two O, one O atom nearby moves 1.6 Å, and then has 2 O at 1.46 Å, while one other O atom moves 1.4 Å, and 5 atoms have between them formed 3 O–O bonds of 1.37 to 1.47 Å. At a charge of +3, with two unpaired electrons and 72% of the atoms' spin on three O, one O atom nearby moves 1.6 Å, and then has 1 O at 1.35 Å, while one other O atom moves 1.6 Å, and 5 atoms have between them formed 3 O–O bonds of 1.35 to 1.42 Å.", "At a charge of +2, HSE06 leaves a force of 1.7 eV/Å, net of any in the perfect cell, on an atom, so that state might gain up to some tenths of an eV by relaxing.", "At a charge of −3 or above, the vacancy's holes can bond the anions around it in many ways. So further starting structures brought those anions together, or moved one towards the empty site. The most promising new structures, if any, were also relaxed in r²SCAN, and count where it finds them clearly lower. A still lower one isn't ruled out. At a charge of −5 the correction for the cell's size is 3.5 eV. It takes the charge as a point, and hasn't been tested here at so high a charge, so what rests on that state is less sure than usual.", "The study in r²SCAN has these doubts, which the hybrid hasn't tested. With the Fermi level at the conduction-band bottom, In on Ta's site and a distant vacancy of In together may cost less, so there this vacancy may turn into such a pair.", "Separate calculations, on this crystal or similar ones, suggest that, at a charge of −2, −3, −4 or −5, the vacancy may have a lower structure than this search found, in which an atom of another element has left its own site for the empty one. So the values that this is estimated to change most aren't given, and others may be off by some tenths of an eV. The other values and notes are for the structures that were found, which may persist behind a barrier that wasn't calculated."]}, "run_times": {"this_property": ["Our DFT code, HSE06 single point with band energies (10 atoms, 4×4×4 k-mesh, bands at 1 k-point): 33 s on 16 vCPUs (Intel Xeon).", "Our DFT code, r²SCAN single point with band energies (10 atoms, 5×5×5 k-mesh, bands at 4 k-points): 6 s on 4 vCPUs (Intel Xeon).", "Our DFT code, r²SCAN DFPT Γ-point phonons, permittivity and Born charges with their ground state (10 atoms, 4×4×4 k-mesh, further k-points of its own for the field's response): 30 s on 4 vCPUs (AMD EPYC).", "pydefect, finite-size charge corrections, 91 runs: 2 to 5 s each on 4 vCPUs, summing to 4.0 min.", "Its runs, timed or not, include those on the perfect crystal, and the semilocal search for the defect's structures."]}}